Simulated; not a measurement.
{"formula": "KTlBeCl4", "space_group": "P2_1/m", "property": "refractive index and optical absorption", "method": {"name": "r²SCAN+rVV10 by independent particles, moved to HSE06's gap, without excitons, local fields, phonons or spin–orbit coupling", "program": "dft", "known_error": "In our tests on 54 crystals with direct gaps over 1.2 eV, it missed the refractive index measured below the gap by 3% on average, while Abbe numbers were about a quarter too high, and absorption near the edge was often only half the measured."}, "notes": ["If p, d or f levels of Tl form a band edge, spin–orbit coupling mixes them, which can brighten a weak or forbidden transition, though not one that parity forbids, and can shrink the spread between polarisations.", "The onsets share the error of HSE06's gap. In our tests on ten halides of Tl or Pb, HSE06 without spin–orbit coupling missed the measured gap by 0.3 eV on average, either way.", "In our tests on five halides of Tl or Pb, HSE06's gap with the coupling was 0.4 to 1.0 eV narrower than the measured one.", "Coordinates of k are in the reciprocal axes of the conventional cell.", "The remaining notes are on the crystal's structure and ground state.", "Without spin–orbit coupling, the gap in r²SCAN+rVV10 of a halide of Tl or Pb is typically about 10% too narrow.", "With spin–orbit coupling a gap in r²SCAN+rVV10 is usually too narrow, so it needn't be nearer the real one than the gap without."], "caution": "Some of these results are doubtful; see the notes after them.", "structure": {"cell": {"a": 6.319, "b": 6.682, "c": 8.937, "beta": 109.91}, "sites": [["K", "2e", 0.2004, 0.25, 0.0275], ["Tl", "2e", 0.3283, 0.25, 0.5932], ["Be", "2e", 0.8235, 0.25, 0.224], ["Cl", "2e", 0.5983, 0.25, 0.3382], ["Cl", "2e", 0.6689, 0.25, 0.9811], ["Cl", "4f", -0.0237, 0.5059, 0.716]], "relaxed_in": "r²SCAN+rVV10", "starting_structure": "a calculated one from the Alexandria database"}, "values": {"refractive_index_at_long_wavelengths": 1.79, "electronic_permittivity": 3.22, "refractive_index_at_589_nm": 1.83, "refractive_index_at_589_nm_by_polarisation": {"nearly perpendicular to the bc plane": 1.81, "along b": 1.83, "at 7° from c": 1.84}, "birefringence_at_long_wavelengths": 0.023, "birefringence_at_589_nm": 0.025, "abbe_number": 34, "onset_of_direct_absorption_at_1_per_μm_eV": 5.83, "onset_above_band_gap_eV": 0.03, "onset_of_direct_absorption_at_10_per_μm_eV": 5.94, "direct_absorption_at_589_nm_per_μm": 0, "efficiency_of_an_ideal_solar_cell_0.5_μm_thick_by_direct_absorption_percent": 0.0}, "ground_state": {"method": "r²SCAN+rVV10", "program": "dft", "energy_above_hull_meV_per_atom": 0, "magnetic_order": "none"}, "notes_on_the_results": {"notes": ["Every transition is moved up by 0.59 eV, which makes the least direct gap 5.81 eV, as in HSE06. That is also its band gap, to within 0.02 eV.", "The transition across r²SCAN+rVV10's least direct gap, at a point near k = (0.01, 0.41, 0.48), is weak: its Kane energy 2|p|²/m is 0.98 eV, as a mean over polarisations. The first transition at that point whose mean Kane energy is 1 eV or more lies 0.07 eV higher.", "Some polarisation reaches 1 per μm at 5.81 eV, and at 5.93 eV all of them do, a spread of 0.12 eV. The first polarisation lies at 9° from c and the last perpendicular to the bc plane, 84° apart.", "Up to 13 eV, the mean ε₂, smoothed by 0.1 eV, has peaks of 5.1 at 6.9 eV and 4.5 at 10.4 eV.", "Spin–orbit coupling, which is left out, narrows the least direct gap by 0.48 eV, and may move the onsets by as much."]}, "run_times": {"this_property": ["HSE06 single point with band energies (14 atoms, 18 k-points, bands at 10 k-points): 11 s on 16 vCPUs (AMD EPYC).", "r²SCAN+rVV10 single point with independent-particle optics (14 atoms, 54 k-points, 117 bands, k·p interpolation between the k-points): 59 s on 4 vCPUs (AMD EPYC).", "r²SCAN+rVV10 single point with independent-particle optics (14 atoms, 54 k-points, 1 k-point for the optics, 37 empty bands): 30 s on 4 vCPUs (AMD EPYC).", "Together these used 8.9 vCPU-minutes."]}}